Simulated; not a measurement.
{"material": "amorphous Y₀.₇Al₀.₃O₁.₀₉N₀.₂₇ on monolayer WS₂", "family": "amorphous insulators on monolayer channels", "design": {"channel": "WS2", "host": "Y", "guest": "Al", "share": 0.3, "nitrogen": 0.2}, "what": "one cell of amorphous Y₀.₇Al₀.₃O₁.₀₉N₀.₂₇", "formula": "Al13Y31N12O48", "method": "Quenched from the melt with the learned potential PET-MAD, which also gave the vibrations, and relaxed with its cell in r²SCAN (our DFT code). The gap with vibrations is from one snapshot, so its difference from the gap at rest is noisy. A gap is at Γ. It passes over one filled level for every 20 anions, and up to as many empty ones that are spread over fewer than ten atoms. The optical permittivity is from r²SCAN in VASP.", "check_against_measurements": {"summary": "This method failed its check, against 20 barriers for holes by photoemission on MoS₂ and WS₂ of one or more layers. A change of insulator was 1.31 eV off (root mean square), where 0.5 was allowed and predicting no change gives 1.28. The values were 1.0 eV off, and the worst, one each of TiO₂ and ZnO, 2.5 eV. Three changes of channel on silica were 0.95 eV off, against 0.57. Six conduction edges by internal photoemission were from 0.4 eV too low to 1.4 eV too high. These figures are from before hydrogen was tethered to the anions in the melt. The channel's gap, which the barrier for electrons subtracts, is unchecked, as are the density, the permittivity and the bonds.", "properties": {}}, "caveats": ["By our own rule, a cell is partly crystallised if its cations' strongest Bragg peak is over half a perfect crystal's. Glassy ones have 0.15 to 0.4 of it, and some lie between.", "The hybrid's gaps of these glasses can miss those of real films by about 2 eV either way. Silica's is 9.9 eV against a measured 8.9 (Afanas'ev and Stesmans, 2000)."], "quench_ps": 13.8, "partly_crystallised": false, "density_g_cm3": 4.411, "optical_permittivity_zz": 3.965, "gap_ev": {"r2scan": 3.063, "hse06": 3.838, "dielectric_dependent_pbe0": 4.582, "dielectric_dependent_pbe0_with_vibrations": 4.621}, "cations": {"Al": {"anions_around": 4.0, "median_bond_angstrom": 1.794}, "Y": {"anions_around": 6.065, "median_bond_angstrom": 2.325}}, "largest_force_left_ev_angstrom": 0.043, "structure_from_learned_potential": {"lattice_angstrom": [[11.621, 0.0, 0.0], [0.0, 11.621, 0.0], [0.0, 0.0, 11.621]], "sites_fractional": [["Al", 0.3833, 0.5359, 0.8764], ["Al", 0.2842, 0.1539, 0.0658], ["O", 0.4193, 0.1585, 0.9883], ["Y", 0.8461, 0.9206, 0.3161], ["O", 0.2016, 0.8106, 0.4841], ["O", 0.3872, 0.6511, 0.5533], ["N", 0.5042, 0.6088, 0.7887], ["Y", 0.8074, 0.0094, 0.9837], ["O", 0.4917, 0.1898, 0.374], ["Y", 0.5366, 0.9879, 0.4918], ["Al", 0.5377, 0.0661, 0.0132], ["O", 0.0026, 0.3678, 0.9171], ["Y", 0.3816, 0.8661, 0.1577], ["Y", 0.7867, 0.1803, 0.7591], ["Al", 0.7688, 0.1358, 0.4743], ["Al", 0.6222, 0.8307, 0.0517], ["O", 0.4251, 0.3858, 0.8887], ["O", 0.477, 0.0157, 0.7532], ["O", 0.0658, 0.184, 0.2442], ["N", 0.4726, 0.9404, 0.3067], ["O", 0.8369, 0.9941, 0.785], ["Al", 0.2527, 0.6698, 0.057], ["Y", 0.2689, 0.1817, 0.6132], ["O", 0.6639, 0.5112, 0.5666], ["Y", 0.4097, 0.3899, 0.0894], ["O", 0.033, 0.4138, 0.1623], ["N", 0.495, 0.9137, 0.003], ["Y", 0.47, 0.2075, 0.8097], ["Y", 0.9387, 0.9661, 0.625], ["O", 0.258, 0.7796, 0.9475], ["O", 0.7117, 0.8357, 0.9276], ["O", 0.2854, 0.1665, 0.7938], ["O", 0.1177, 0.0366, 0.5853], ["O", 0.7028, 0.8924, 0.1678], ["Y", 0.9683, 0.3826, 0.5954], ["O", 0.0291, 0.3557, 0.4255], ["Y", 0.6496, 0.5428, 0.1931], ["Y", 0.726, 0.6901, 0.5421], ["O", 0.2455, 0.2324, 0.4227], ["O", 0.3426, 0.4719, 0.2502], ["N", 0.7689, 0.2947, 0.4309], ["N", 0.5895, 0.3765, 0.1202], ["Y", 0.3392, 0.0993, 0.3114], ["Y", 0.5609, 0.4389, 0.6999], ["O", 0.3133, 0.2507, 0.1826], ["O", 0.1644, 0.0097, 0.3601], ["O", 0.9203, 0.581, 0.5982], ["Y", 0.4182, 0.3509, 0.4273], ["Y", 0.6792, 0.6477, 0.8953], ["O", 0.3454, 0.0245, 0.5151], ["O", 0.0005, 0.7952, 0.6791], ["O", 0.6585, 0.3187, 0.8025], ["Y", 0.0548, 0.163, 0.4269], ["Y", 0.9697, 0.5211, 0.0061], ["O", 0.1601, 0.6398, 0.6222], ["Y", 0.1494, 0.6889, 0.8148], ["Y", 0.6474, 0.9323, 0.7559], ["O", 0.01, 0.8198, 0.2539], ["N", 0.2342, 0.522, 0.824], ["O", 0.1029, 0.6098, 0.3381], ["Y", 0.1738, 0.3288, 0.854], ["O", 0.7654, 0.7002, 0.7308], ["N", 0.695, 0.0434, 0.3651], ["Al", 0.4732, 0.7191, 0.6715], ["O", 0.6982, 0.0775, 0.6065], ["O", 0.9738, 0.6282, 0.8481], ["O", 0.602, 0.6845, 0.0735], ["O", 0.0983, 0.6453, 0.0723], ["O", 0.9041, 0.0522, 0.4509], ["Al", 0.1021, 0.704, 0.2175], ["Y", 0.0965, 0.9859, 0.1895], ["Y", 0.8977, 0.402, 0.2974], ["Y", 0.7211, 0.3335, 0.9953], ["O", 0.917, 0.2093, 0.6329], ["N", 0.2592, 0.7299, 0.2035], ["O", 0.9284, 0.0283, 0.1192], ["Y", 0.023, 0.6993, 0.4858], ["N", 0.4175, 0.3299, 0.6268], ["O", 0.8472, 0.1876, 0.9418], ["O", 0.7739, 0.519, 0.0045], ["O", 0.8158, 0.2985, 0.1615], ["O", 0.2582, 0.4625, 0.4507], ["Y", 0.3523, 0.9334, 0.8662], ["Al", 0.6086, 0.9915, 0.2467], ["Al", 0.9129, 0.6756, 0.7211], ["Y", 0.2684, 0.4775, 0.6332], ["N", 0.5813, 0.8156, 0.6055], ["O", 0.6088, 0.1033, 0.1401], ["O", 0.6382, 0.0947, 0.9008], ["O", 0.3322, 0.7981, 0.7158], ["N", 0.7781, 0.5483, 0.3425], ["O", 0.1625, 0.2118, 0.0018], ["Al", 0.2693, 0.7377, 0.5932], ["Al", 0.2113, 0.9594, 0.4918], ["N", 0.2719, 0.0133, 0.1266], ["O", 0.3626, 0.5705, 0.0241], ["Al", 0.6988, 0.4417, 0.4363], ["Y", 0.9849, 0.2347, 0.0748], ["Y", 0.3014, 0.6183, 0.3563], ["Y", 0.6444, 0.2484, 0.2691], ["O", 0.5717, 0.4288, 0.3531], ["Y", 0.1788, 0.3678, 0.2872], ["O", 0.1415, 0.3353, 0.6611], ["O", 0.8637, 0.8144, 0.4784]]}, "structure_after_r2scan": {"lattice_angstrom": [[11.956, 0.258, 0.193], [0.258, 11.089, -0.032], [0.193, -0.032, 11.487]], "sites_fractional": [["Al", 0.3895, 0.5459, 0.8777], ["Al", 0.281, 0.1591, 0.0678], ["O", 0.4089, 0.1871, 0.9904], ["Y", 0.8688, 0.938, 0.3169], ["O", 0.2088, 0.7959, 0.4806], ["O", 0.3923, 0.6542, 0.5536], ["N", 0.5037, 0.6215, 0.7866], ["Y", 0.8461, 0.9652, 0.9648], ["O", 0.488, 0.1861, 0.3805], ["Y", 0.5378, 0.9951, 0.4899], ["Al", 0.5343, 0.0919, 0.0076], ["O", 0.9837, 0.354, 0.9276], ["Y", 0.4115, 0.8424, 0.1404], ["Y", 0.7721, 0.1893, 0.7702], ["Al", 0.7589, 0.14, 0.4791], ["Al", 0.6352, 0.8411, 0.0393], ["O", 0.4622, 0.4016, 0.8842], ["O", 0.4709, 0.0267, 0.7411], ["O", 0.9872, 0.0845, 0.2378], ["N", 0.4901, 0.9241, 0.2921], ["O", 0.8164, 0.9885, 0.7776], ["Al", 0.2489, 0.673, 0.0553], ["Y", 0.2603, 0.17, 0.6061], ["O", 0.6518, 0.5315, 0.5717], ["Y", 0.4122, 0.3914, 0.0889], ["O", 0.0267, 0.3951, 0.1773], ["N", 0.5166, 0.93, 0.9753], ["Y", 0.4463, 0.2156, 0.799], ["Y", 0.9414, 0.9777, 0.6319], ["O", 0.2444, 0.7878, 0.9462], ["O", 0.7243, 0.8113, 0.9194], ["O", 0.271, 0.1499, 0.7978], ["O", 0.1196, 0.0315, 0.5616], ["O", 0.7257, 0.9126, 0.1401], ["Y", 0.9668, 0.3653, 0.6043], ["O", 0.0217, 0.338, 0.4253], ["Y", 0.647, 0.5568, 0.1971], ["Y", 0.7353, 0.6996, 0.5343], ["O", 0.2383, 0.2313, 0.418], ["O", 0.3444, 0.4792, 0.2579], ["N", 0.7618, 0.3023, 0.4426], ["N", 0.5827, 0.385, 0.1305], ["Y", 0.3515, 0.0913, 0.299], ["Y", 0.5622, 0.4419, 0.7043], ["O", 0.2983, 0.257, 0.1882], ["O", 0.1831, 0.0003, 0.3324], ["O", 0.9423, 0.5685, 0.6099], ["Y", 0.4121, 0.3579, 0.4275], ["Y", 0.6836, 0.6228, 0.883], ["O", 0.3452, 0.0123, 0.4997], ["O", 0.9958, 0.7946, 0.6998], ["O", 0.7083, 0.3885, 0.8079], ["Y", 0.0564, 0.1414, 0.4006], ["Y", 0.9568, 0.5127, 0.0261], ["O", 0.1699, 0.6518, 0.6483], ["Y", 0.1317, 0.6875, 0.8349], ["Y", 0.6344, 0.9343, 0.7625], ["O", 0.0024, 0.8131, 0.2351], ["N", 0.2385, 0.5106, 0.8449], ["O", 0.1054, 0.6001, 0.3384], ["Y", 0.1529, 0.3188, 0.8623], ["O", 0.7677, 0.6859, 0.7245], ["N", 0.6982, 0.0453, 0.3617], ["Al", 0.4791, 0.7274, 0.6627], ["O", 0.6847, 0.0983, 0.6119], ["O", 0.9614, 0.622, 0.865], ["O", 0.5812, 0.7094, 0.0942], ["O", 0.1044, 0.6284, 0.0708], ["O", 0.8979, 0.065, 0.4651], ["Al", 0.0995, 0.6933, 0.2169], ["Y", 0.1249, 0.9459, 0.1508], ["Y", 0.8854, 0.3976, 0.3081], ["Y", 0.7121, 0.3278, 0.0033], ["O", 0.924, 0.1918, 0.6673], ["N", 0.2462, 0.7478, 0.1996], ["O", 0.0079, 0.9933, 0.0127], ["Y", 0.0368, 0.6936, 0.5036], ["N", 0.4095, 0.3276, 0.6293], ["O", 0.829, 0.1605, 0.9578], ["O", 0.7678, 0.5264, 0.0322], ["O", 0.8099, 0.2953, 0.1685], ["O", 0.2517, 0.4803, 0.4615], ["Y", 0.3476, 0.9489, 0.8673], ["Al", 0.621, 0.9901, 0.2388], ["Al", 0.9112, 0.67, 0.7314], ["Y", 0.2641, 0.4731, 0.6472], ["N", 0.5883, 0.8239, 0.6008], ["O", 0.5876, 0.1155, 0.1451], ["O", 0.6127, 0.1561, 0.8891], ["O", 0.3427, 0.8172, 0.7138], ["N", 0.7682, 0.5597, 0.3511], ["O", 0.1534, 0.2077, 0.0164], ["Al", 0.276, 0.7439, 0.6057], ["Al", 0.2182, 0.9501, 0.4687], ["N", 0.3, 0.0041, 0.1073], ["O", 0.3723, 0.5858, 0.0277], ["Al", 0.6876, 0.453, 0.4439], ["Y", 0.9719, 0.204, 0.0719], ["Y", 0.3045, 0.6371, 0.361], ["Y", 0.6401, 0.2538, 0.2761], ["O", 0.5656, 0.4356, 0.3651], ["Y", 0.1753, 0.3919, 0.3019], ["O", 0.138, 0.3314, 0.6665], ["O", 0.8884, 0.8183, 0.4843]]}, "run_times": ["r²SCAN and HSE06 on the channel in our DFT code, 2 runs (3 to 12 atoms): 22 to 28 s each on 16 vCPUs (AMD EPYC, Intel Xeon).", "melt, quench and vibrations of the glass with PET-MAD, 6 runs (104 atoms): 1,314 to 2,002 s each on 4 vCPUs (AMD EPYC, Intel Xeon).", "r²SCAN relaxation of the glass in our DFT code, 6 runs (104 atoms): 103 to 409 s each on 16 vCPUs (AMD EPYC, Intel Xeon).", "levels of the glass in our DFT code, once with HSE06 and twice with dielectric-dependent PBE0, 6 runs (104 atoms): 169 to 601 s each on 16 vCPUs (AMD EPYC, Intel Xeon).", "melt and quench of the film with PET-MAD, 16 runs (130 atoms): 887 to 4,078 s each on 4 vCPUs (AMD EPYC, Intel Xeon).", "relaxation of the sheet on the film with PET-MAD and D3, 16 runs (166 atoms): 434 to 767 s each on 4 vCPUs (AMD EPYC).", "r²SCAN+rVV10 relaxation of the stack in our DFT code, 16 runs (166 atoms): 81 to 273 s each on 16 vCPUs (AMD EPYC, Intel Xeon)."]}